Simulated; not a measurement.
{"formula": "MgRh2Bi2", "space_group": "Pmmn", "property": "Bader charges", "method": {"name": "r²SCAN, with Bader's analysis of the density", "program": "our DFT code", "known_error": "In our tests on over 100 crystals, our DFT code's and VASP's mean charges of an element differed by 0.01 e in the median, and by about 0.3 e at most, in perchlorates, where our DFT code's match a calculation with all the electrons."}, "notes": ["Sites are numbered by element in the order of the structure's list, and are given only where an element's atoms differ by 0.05 e or more.", "A Bader charge is not an oxidation state: in a salt it's usually smaller, and in an alloy it also counts how the atoms share the space.", "Our own script averages the atoms' charges, and gives any maximum of the density on a bond between two like atoms of a non-metal or metalloid to those atoms.", "Electrons between the atoms, as in an electride, count as an atom's unless the density has a maximum there.", "The values leave out spin–orbit coupling.", "The remaining notes are on the crystal's structure and ground state.", "The magnetic orders were compared without spin–orbit coupling, which is strong on Rh, and can change which is lowest."], "caution": "The crystal's structure or ground state is in some doubt; see the notes after the results.", "values": {"mean_charges_e": {"Mg": 1.6, "Rh": -0.97, "Bi": 0.17}, "charges_of_unlike_sites_e": {"Rh1": -1.03, "Rh2": -0.91, "Bi1": 0.2, "Bi2": 0.15}, "mean_basin_volumes_Å3": {"Mg": 6.2, "Rh": 22.7, "Bi": 26.0}}, "structure": {"origin_choice": 2, "cell": {"a": 4.531, "b": 4.666, "c": 9.78}, "sites": [["Mg", "2a", 0.25, 0.25, 0.1652], ["Rh", "2b", 0.25, 0.75, 0.0037], ["Rh", "2b", 0.25, 0.75, 0.3286], ["Bi", "2a", 0.25, 0.25, 0.484], ["Bi", "2a", 0.25, 0.25, 0.8335]], "relaxed_in": "r²SCAN", "starting_structure": "a calculated one from the Alexandria database"}, "ground_state": {"method": "r²SCAN", "program": "our DFT code", "energy_above_hull_meV_per_atom": 92, "magnetic_order": "ferromagnetic", "kind_of_order_is_decided_in_this_method": false}, "notes_on_the_results": {"notes": ["The remaining notes are on the crystal's structure and ground state.", "The magnetic order is undecided, since the lowest states are too close to rank with confidence. DFT often gives a metal weak moments that the real one lacks, so this one's may not be real."]}, "run_times": {"this_property": ["Our DFT code, r²SCAN single point with Bader charges (10 atoms, 432 k-points, spin-polarised): 37 s on 16 vCPUs (AMD EPYC)."]}}